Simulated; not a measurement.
{"formula": "Li2CdSnSe4", "space_group": "Pna2_1", "property": "relaxed structure and formation energy", "method": {"name": "r²SCAN+rVV10", "program": "dft", "known_error": "On compounds with a large volume per atom in our tests, it missed measured formation enthalpies by 0.06 eV per atom and volumes by 1.7% on average. Its competing phases and elements may have used any of our builds. Put on one zero, their energies agreed within 0.13 meV per atom in nine of ten, but about one magnetic run in fifty ended in another state."}, "notes": ["A learned potential took the relaxation's first steps, and DFT finished it. No distortion of lower symmetry was looked for, except any that an order of spins or orbitals brings, so the crystal may be unstable against one.", "The values with spin–orbit coupling rest on a further run, with no atom moved. All the others leave it out.", "The hull is built from a list of measured and predicted phases of these elements, in the same method. Most of those were relaxed by a learned potential and then loosely by DFT, which in a few left the potential's cell as it was.", "A label such as Li1 counts that element's sites, in the structure's order.", "The formation energy is relative to bcc Li, hcp Cd, grey Sn and trigonal Se.", "Our list of phases has no other structure of this formula, so none was compared.", "The gap in r²SCAN+rVV10 is typically 20 to 30% too narrow, by our tests.", "With spin–orbit coupling a gap in r²SCAN+rVV10 is usually too narrow, so it needn't be nearer the real one than the gap without."], "caution": "Some of these results are doubtful; see the notes after them.", "structure": {"cell": {"a": 14.489, "b": 8.407, "c": 6.822}, "sites": [["Li", "4a", 0.0783, 0.2494, -0.0064], ["Li", "4a", 0.1643, 0.0037, 0.5], ["Cd", "4a", 0.1637, 0.4958, 0.5013], ["Sn", "4a", 0.0854, 0.7488, 1.0005], ["Se", "4a", 0.0776, 0.2414, 0.3676], ["Se", "4a", 0.086, 0.7586, 0.372], ["Se", "4a", 0.1636, 0.9978, 0.8719], ["Se", "4a", 0.1684, 0.4988, 0.8904]], "relaxed_in": "r²SCAN+rVV10", "before_relaxation": {"source": "a measured one from the Crystallography Open Database", "space_group": "Pna2_1", "cell": {"a": 14.451, "b": 8.399, "c": 6.803}, "sites": [["Li", "4a", 0.0748, 0.2399, 0], ["Li", "4a", 0.1603, 0.0055, 0.492], ["Cd", "4a", 0.1634, 0.4956, 0.4979], ["Sn", "4a", 0.086, 0.7474, 0.9962], ["Se", "4a", 0.0768, 0.2419, 0.3664], ["Se", "4a", 0.0875, 0.757, 0.3657], ["Se", "4a", 0.1641, 0.9947, 0.8699], ["Se", "4a", 0.1683, 0.4993, 0.8862]]}}, "values": {"formation_energy_eV_per_atom": -0.912, "energy_above_hull_meV_per_atom": 0, "cohesive_energy_eV_per_atom": 3.27, "band_gap_eV": 1.99, "gap_is_direct": true, "least_direct_gap_eV": 1.99, "density_g_per_cm3": 4.48, "volume_Å3_per_atom": 25.97, "magnetic_order": "none", "formation_energy_with_spin_orbit_eV_per_atom": -0.91, "band_gap_with_spin_orbit_eV": 1.87, "least_direct_gap_with_spin_orbit_eV": 1.87, "dimensions_of_bonding": 3, "is_polar": true, "nearest_neighbours_Å": {"Li–Se": 2.51, "Sn–Se": 2.53, "Cd–Se": 2.63}, "neighbours": {"Li1": "4 Se at 2.52 to 2.59 Å [LiSe₄ tetrahedron, angles 107 to 114°]", "Li2": "4 Se (1 at 2.51, 1 at 2.53 and 2 at 2.54 Å) [LiSe₄ tetrahedron]", "Cd": "4 Se at 2.63 to 2.66 Å [CdSe₄ tetrahedron]", "Sn": "4 Se (1 at 2.53 and 3 at 2.54 Å) [SnSe₄ tetrahedron, angles 105 to 112°]", "Se1, Se2, Se3 and Se4": "2 Li at 2.51 to 2.59 Å, 1 Sn at 2.53 to 2.54 Å and 1 Cd at 2.63 to 2.66 Å"}, "lowest_mixture_of_other_formulas": [{"formula": "Li2SnSe3", "space_group": "Cc", "share_of_atoms": 0.75, "formation_energy_eV_per_atom": -0.949, "structure_is_from": "the Materials Project"}, {"formula": "CdSe", "space_group": "P6_3mc", "share_of_atoms": 0.25, "formation_energy_eV_per_atom": -0.726, "structure_is_from": "the Materials Project"}], "energy_above_that_mixture_meV_per_atom": -19}, "measured": ["Measured at an unlisted temperature: a = 14.451 Å, b = 8.399 Å and c = 6.803 Å (Zhang et al., Inorganic Chemistry Frontiers, 2017; COD 4349663). The relaxed volume is 0.6% larger. In the measured cell, the relaxed fractional coordinates put every atom within 0.12 Å of its measured place.", "Measured: band gap 2.2 eV (powder, diffuse reflectance).", "Measured on Li2CdSnSe4 (orthorhombic): density 4.511 g/cm³ (calculated from X-ray cell).", "Measured: volume 25.80 Å³/atom (293 K, diffraction)."], "notes_on_the_results": {"notes": ["Through its 4 Se, each Li shares corners with 4 Li (Li–Se–Li 108 to 115°), 4 Cd and 4 Sn. Through its 4 Se, Cd shares corners with 8 Li and 4 Sn. Through its 4 Se, Sn shares corners with 8 Li and 4 Cd.", "The relaxed crystal is itself among the listed phases, and the Materials Project or the COD lists a sample in its space group.", "No moments survive from a start with parallel spins.", "The band gap is direct, at Γ.", "Its band edges weren't searched for again with spin–orbit coupling, so its gap with that may be too wide."]}, "run_times": {"relaxation_and_ground_state": ["The learned potential PET-MAD, first guess at the structure, which DFT may not use (32 atoms): 16 s on 4 vCPUs (AMD EPYC).", "r²SCAN+rVV10 single point, 3 runs (32 atoms): from 30 s (8 k-points) to 2.2 min (48 k-points) on 4 vCPUs (Intel Xeon), summing to 4.4 min.", "r²SCAN+rVV10 relaxation (32 atoms, 12 k-points, 5 steps): 53 s on 4 vCPUs (Intel Xeon 6975P-C).", "r²SCAN+rVV10 single point with band energies (32 atoms, 12 k-points, bands at 72 k-points): 5 s on one H100 GPU.", "r²SCAN+rVV10 single point with band energies (32 atoms, 12 k-points, bands at 7 k-points): 64 s on 4 vCPUs (Intel Xeon 6975P-C).", "r²SCAN+rVV10+SOC single point with band energies (32 atoms, 8 k-points, bands at 12 k-points): 5 s on one H100 GPU.", "Together these used 26 vCPU-minutes and 10 s of an H100."]}}